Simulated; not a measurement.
{"material": "amorphous Ni₆₀Co₂₄B₁₆", "nominal_atomic_percent": {"B": 16.0, "Co": 24.0, "Ni": 60.0}, "how_its_cells_were_made": "The learned potential PET-OMat-S 1.0 cooled 4 melts of about 100 atoms (starting temperature 2700 to 2800 K) at 74 to 78 K/ps, with its pressure corrected to DFT's, to 45% of their starting temperature, and then to 300 K in a few ps. VASP, in r²SCAN at one k-point, with collinear spin from a ferromagnetic start, then relaxed each glass's atoms and volume at 0 K. So fast a quench leaves more disorder than a real glass has, and the composition may really crystallise or unmix.", "cell": "Number 4 of 4. One cell's values scatter about the glass's.", "atoms_in_the_cell": {"B": 16, "Co": 24, "Ni": 60}, "structure": {"method": "A learned potential's quench, relaxed in r²SCAN by VASP.", "cubic_cell_side_angstrom": 9.976, "positions_angstrom": {"B": [[6.34, 5.32, 0.38], [3.17, 9.86, 2.3], [3.83, 8.05, 5.96], [3.86, 5.77, 8.41], [0.09, 3.62, 8.26], [1.72, 3.06, 3.09], [8.84, 7.85, 5.37], [2.77, 6.07, 3.34], [5.35, 3.03, 8.23], [9.27, 8.14, 9.35], [8.3, 1.06, 7.69], [6.17, 7.73, 3.65], [4.5, 9.63, 9.03], [4.41, 2.88, 1.34], [9.74, 0.7, 4.7], [4.82, 0.39, 3.25]], "Co": [[4.11, 4.58, 0.23], [2.41, 6.56, 9.76], [3.01, 9.25, 4.3], [2.15, 4.37, 8.88], [6.2, 4.31, 5.96], [8.64, 7.69, 7.43], [3.56, 7.92, 8.11], [2.6, 2.97, 4.91], [6.09, 3.03, 0.09], [5.85, 4.4, 2.08], [6.34, 1.32, 4.49], [8.2, 5.46, 1.9], [6.09, 2.01, 2.36], [3.37, 8.61, 0.45], [8.51, 1.53, 3.16], [8.86, 5.37, 4.24], [8.27, 8.3, 1.11], [8.96, 4.12, 6.21], [7.53, 3.52, 3.93], [5.36, 2.1, 6.5], [2.78, 1.98, 7.09], [9.5, 9.47, 2.52], [3.74, 2.26, 9.24], [0.21, 2.75, 4.69]], "Ni": [[4.0, 6.33, 1.84], [0.84, 8.55, 0.71], [4.88, 6.38, 6.65], [8.07, 9.56, 4.64], [8.11, 7.5, 3.45], [6.38, 5.67, 4.01], [5.39, 9.16, 4.87], [0.26, 6.79, 2.84], [1.34, 4.08, 6.58], [8.03, 4.58, 9.37], [4.68, 8.56, 2.42], [2.34, 6.16, 7.13], [9.96, 5.56, 8.13], [3.9, 4.05, 7.23], [5.92, 1.02, 8.69], [0.16, 4.06, 0.24], [0.12, 6.46, 5.93], [7.29, 2.96, 7.65], [0.08, 0.13, 9.01], [2.46, 0.05, 8.58], [8.21, 1.84, 5.7], [3.6, 5.05, 5.1], [2.22, 3.06, 1.1], [2.14, 7.05, 4.89], [1.69, 5.38, 1.65], [7.59, 5.73, 7.15], [2.02, 8.75, 6.52], [6.01, 8.92, 0.29], [1.31, 4.91, 4.17], [9.94, 1.65, 1.22], [5.97, 8.18, 7.86], [4.61, 0.75, 0.95], [4.98, 6.84, 9.71], [7.43, 6.88, 9.4], [6.9, 7.48, 5.62], [8.81, 2.24, 9.21], [7.82, 9.42, 8.82], [0.97, 7.84, 8.35], [8.0, 3.16, 1.42], [2.05, 0.63, 0.88], [6.86, 0.07, 6.66], [5.81, 4.96, 8.43], [2.27, 7.95, 2.52], [6.78, 9.56, 2.69], [0.46, 8.69, 4.53], [4.42, 7.05, 4.28], [9.89, 3.76, 2.6], [9.5, 9.7, 6.61], [1.56, 0.78, 5.57], [5.06, 3.3, 4.24], [3.96, 1.18, 5.0], [1.27, 1.01, 3.21], [4.32, 9.86, 6.99], [9.79, 6.43, 0.39], [7.63, 0.82, 0.83], [1.33, 2.16, 9.11], [3.42, 4.23, 2.81], [3.49, 1.84, 2.79], [6.36, 6.93, 1.76], [0.12, 2.0, 7.11]]}}, "density": {"method": "The volume that VASP's r²SCAN gave after the learned potential's quench.", "known_error": "Against 31 measured amorphous metals it was 3% high on average, and its root-mean-square error in a change was 9%.", "g_per_cm3": 8.54}}